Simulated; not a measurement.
{"formula": "Ra2VF6", "space_group": "P2_1/c", "property": "magnetic ground state among collinear orders", "method": {"name": "r²SCAN+U (U = 1 eV on V)", "program": "dft", "known_error": "On oxides and halides with a U in our tests, it told rightly whether a magnet has a net moment or is an antiferromagnet in 158 of 184, missed measured ordered moments by 0.3 μB on average, and gave an order to 10 of 11 that really have none."}, "notes": ["The moments are spins alone, and a site's is that within a sphere whose radius is about 0.4 of its atom's shortest bond.", "The values with spin–orbit coupling rest on a further run, with no atom moved and the spins started along c. All the others leave it out.", "Nearly all the compounds of Ra from which the hull is built are copies of like elements' compounds, so a missing competing phase is likelier than usual.", "In our tests on five chlorides and bromides, the gap in r²SCAN with a U was up to 1.5 eV too narrow. We have tested no fluoride, whose gap may be several eV too narrow."], "caution": "Some of these results are doubtful; see the notes after them.", "values": {"magnetic_order": "ferromagnetic", "kind_of_order_is_decided_in_this_method": false, "net_moment_μB_per_formula_unit": 3.0, "magnetisation_T": 0.21, "site_moments_μB": {"V": 2.23}, "with_spin_orbit": {"sizes_of_spin_moments_μB": {"V": 2.23}, "net_spin_moment_μB_per_formula_unit": 3.0}, "without_it_on_the_same_k_points": {"sizes_of_spin_moments_μB": {"V": 2.23}, "net_spin_moment_μB_per_formula_unit": 3.0}, "list_of_orders": [{"order": "spins opposed in all of the V–V pairs at 5.55 Å, half at 6.00 Å and all at 7.18 Å", "energy_meV_per_magnetic_atom": -0.2}, {"order": "spins opposed in all of the V–V pairs at 5.55 Å, none at 6.00 Å and none at 7.18 Å", "energy_meV_per_magnetic_atom": -0.1}, {"order": "spins opposed in all of the V–V pairs at 5.55 Å, half at 6.00 Å and none at 7.18 Å", "energy_meV_per_magnetic_atom": -0.1}, {"order": "spins opposed in all of the V–V pairs at 5.55 Å, all at 6.00 Å and none at 7.18 Å", "energy_meV_per_magnetic_atom": 0.0}, {"order": "parallel spins", "energy_meV_per_magnetic_atom": 0}]}, "structure": {"cell": {"a": 5.554, "b": 7.177, "c": 9.607, "beta": 120.07}, "sites": [["Ra", "4e", 0.2855, 0.0954, 0.7332], ["V", "2a", 0, 0, 0], ["F", "4e", 0.1612, 0.0366, 0.2444], ["F", "4e", 0.1888, 0.7358, 0.0571], ["F", "4e", 0.3497, 0.144, 0.0362]], "relaxed_in": "r²SCAN+U (U = 1 eV on V)", "starting_structure": "a guess, made by putting other elements into another crystal's structure, with its cell estimated from like compounds, by learned potentials and a fit to DFT's volumes"}, "ground_state": {"method": "r²SCAN+U", "program": "dft", "energy_above_hull_meV_per_atom": 34}, "notes_on_the_results": {"notes": ["By their coarse meshes of k-points, the list's energies can be several meV off.", "The lowest orders that were compared lie within 1 meV per magnetic atom of each other, so in this method the crystal would order only below about 10 K, if at all, unless other pairs of spins couple more strongly.", "The magnetic order is undecided, since the lowest states are too close to rank with confidence. One of them has opposed spins and no net moment, and the values are for another.", "This is the lowest state found from 14 collinear starts. The list's distances and energies, per V, are from rougher runs with fewer k-points, on the structure relaxed from parallel spins. The differences below zero are too small for those runs to tell, and the lowest had no final run. The gap depends on the order: in r²SCAN+U and on the same k-points, another state, with opposed spins and no net moment, has a gap that is 0.06 eV wider. The list leaves out further states, from 0.0 up."]}}